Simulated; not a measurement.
{"formula": "C6H20Cl2N4O4S", "space_group": "C2/c", "property": "spin–orbit splittings at the band edges", "method": {"name": "r²SCAN with spin–orbit coupling", "program": "dft", "known_error": "In our tests on 11 semiconductors with no atom heavier than tellurium, r²SCAN's split-off energies were typically 5% under the measured ones (in Carrier and Wei, arXiv:cond-mat/0403409), while its gaps are usually too narrow, and its spin splittings have had only one test against measurement (Sakano et al., arXiv:1205.3005)."}, "notes": ["The bands, and so the gap, were made self-consistent with spin–orbit coupling, with no atom moved.", "The crystal has an inversion, which with time reversal keeps every level twofold, so no band's spins are split.", "Coordinates of k are in the reciprocal axes of the conventional cell.", "The remaining notes are on the crystal's structure and ground state.", "In a crystal of molecules, the gap in r²SCAN+rVV10 was typically 35 to 45% narrower than by G₀W₀ in our tests."], "structure": {"cell": {"a": 11.586, "b": 17.292, "c": 6.542, "beta": 90.03}, "sites": [["C", "8f", 0.1671, 0.0628, 0.2665], ["C", "8f", 0.176, 0.3691, 0.9127], ["C", "8f", 0.2025, 0.348, 0.5434], ["H", "8f", 0.1077, 0.2021, 0.3396], ["H", "8f", 0.1093, 0.0679, 0.397], ["H", "8f", 0.1203, 0.0595, 0.1225], ["H", "8f", 0.123, 0.42, 0.8896], ["H", "8f", 0.1251, 0.195, 0.0904], ["H", "8f", 0.1239, 0.3167, 0.9089], ["H", "8f", 0.15, 0.2966, 0.5661], ["H", "8f", 0.2231, 0.0128, 0.2839], ["H", "8f", 0.2252, 0.3733, 0.054], ["H", "8f", 0.231, 0.1577, 0.5733], ["O", "8f", 0.0166, 0.211, 0.5677], ["O", "8f", 0.1037, 0.1117, 0.7811], ["N", "8f", 0.1688, 0.2034, 0.2251], ["N", "8f", 0.2387, 0.1349, 0.2574], ["S", "4e", 0, 0.8399, 0.25], ["Cl", "8f", 0.1096, 0.4242, 0.4659]], "relaxed_in": "r²SCAN+rVV10", "starting_structure": "a measured one from the Crystallography Open Database"}, "values": {"r²SCAN_gap_without_the_coupling_eV": 4.47, "r²SCAN_gap_with_the_coupling_eV": 4.47, "valence_top_at": "near k = (0.08, 0, 0.46)", "conduction_bottom_at": "Γ", "valence_spin_splitting_meV": 0, "valence_spin_splitting_coefficient_α_eV_Å": 0, "conduction_spin_splitting_meV": 0, "conduction_spin_splitting_coefficient_α_eV_Å": 0}, "ground_state": {"method": "r²SCAN+rVV10", "program": "dft", "energy_above_hull_meV_per_atom": 286, "magnetic_order": "none"}, "notes_on_the_results": {"notes": ["Without the coupling, neither edge is a threefold level that lies clear of the other bands, so no split-off energy is given."]}, "run_times": {"this_property": ["r²SCAN single point, 2 runs (74 atoms): 18 s (16 k-points) and 21 s (72 k-points) on 16 vCPUs (Intel Xeon).", "r²SCAN single point with band energies, 2 runs (74 atoms, 16 k-points): 35 s (bands at 43 k-points) and 35 s (bands at 20 k-points) on 16 vCPUs (Intel Xeon).", "r²SCAN+SOC single point with band energies (74 atoms, 16 k-points, with a search for the band edges over many further k-points): 33 s on 16 vCPUs (Intel Xeon).", "Together these used 38 vCPU-minutes."]}}